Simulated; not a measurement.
{"formula": "CaMgIr4", "space_group": "F-43m", "property": "magnetic moments under pressure", "method": {"name": "r²SCAN, from cells of slightly less and more volume with the shape and atoms relaxed, at 0 K", "program": "dft", "known_error": "In our tests of r²SCAN on three strongly magnetic metals, the net moment's fall with pressure was within 12% of the measured one in two of them, but three times too small in YFe₂, and in 29 crystals whose d ln m/d ln V was 1 or more, another meta-GGA found no magnetic order in half, and typically differed by a factor of two in the rest."}, "notes": ["The values leave out spin–orbit coupling."], "caution": "The crystal's structure or ground state is in some doubt; see the notes after the results.", "structure": {"cell": {"a": 7.427}, "sites": [["Ca", "4a", 0, 0, 0], ["Mg", "4c", 0.25, 0.25, 0.25], ["Ir", "16e", 0.6248, 0.6248, 0.6248]], "relaxed_in": "r²SCAN", "starting_structure": "a calculated one from the Alexandria database"}, "values": {"log_moment_slope_with_log_volume": 2.18, "hydrostatic_bulk_modulus_GPa": 194}, "ground_state": {"method": "r²SCAN", "program": "dft", "energy_above_hull_meV_per_atom": 71, "magnetic_order": "ferromagnetic"}, "notes_on_the_results": {"notes": ["With 2% less and more volume (steps of 0.02 in ln V), and the shape and atoms relaxed, in the same magnetic order, the pressure changes by +4.06 and −3.70 GPa, which is a bulk modulus of 194 GPa.", "The integral of the spin density's size, which is 0.19 μB per atom, changes by −4.64% when squeezed and by +4.07% when stretched, so d ln m/d ln V is 2.18. The net moment changes by −0.036 and +0.030 μB per formula unit.", "The remaining notes are on the crystal's structure and ground state.", "DFT often gives a metal weak moments that the real one lacks, so this one's may not be real.", "Spin–orbit coupling takes the ground state's density of states at the Fermi level from 0.55 to 0.88 per eV per atom. So large a change may come from a sharp peak, and is then unreliable.", "Spin–orbit coupling takes the ground state's largest spin moment from 0.23 to 0.13 μB."]}, "run_times": {"this_property": ["r²SCAN relaxation in a fixed cell, 3 runs (6 atoms, 1,024 k-points, spin-polarised, 1 step): 8 to 12 s each on 16 vCPUs (Intel Xeon), summing to 28 s."]}}